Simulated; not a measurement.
{"film": "amorphous SiBCN with 8% H", "guest": "Tl", "charge": "+1", "method": "Plane-wave PAW DFT in our DFT code, at Γ, in fixed periodic cells with one added atom of the guest. Many starts were proposed by a learned potential, and r²SCAN found every structure here, with a cutoff of 330 eV, coarse grids and a held total spin. Energies are single points at those structures, with a free spin and the program's search for lower electronic states, in r²SCAN, r²SCAN+rVV10 and PBEsol at 570 eV, and in HSE06 and DD-PBE0 at 510 eV. (The cutoffs are smooth, and the program's warnings quote their upper ends, 10% higher.) Another method may prefer another site, spin or path than r²SCAN's. DD-PBE0 is PBE0 with 1/ε∞ of exact exchange, here 0.27. A full shell with a wide gap was tested for a magnetic state only in r²SCAN. There is no spin–orbit coupling, and no thermal or zero-point term. A cell's highest filled and lowest empty Kohn–Sham levels are given where they lie at the guest, shifted for its images, which can put them outside the gap.", "cells": "The film is modelled by 5 periodic cells, with no surface, which were chosen from 12 for a low energy and a wide gap. Each was built from chosen groups, with no dangling bond, by Wooten, Winer and Weaire's bond switching on our own rough springs, at a chosen 2.3 g/cm³, so its chemistry is assumed, and a deposited film has more defects. The learned potential PET-MAD-S 1.6 then relaxed each, with or without a brief anneal, and kept whichever of 20 or more local disturbances lowered it, and r²SCAN+rVV10 relaxed it to zero stress. This record uses 3 of them. Once relaxed, the first has a threefold Si, a twofold B and two threefold C, and the second a twofold N.", "check_against_measurements": "This film and charge haven't been checked. In the method's main check, which it missed, singly charged ions' barriers in SiO₂ and As₂Se₃ were about a quarter too low. Six looser comparisons were from 56% too low to 31% too high, and four disputed or doubtful measurements were missed by factors of 2 to 9.", "known_errors": "Cells' barriers scatter by a median 21% of their mean. A missed chain leaves a barrier too high, and a missed site too low. Searched twice as hard from another seed, 11 barriers under 2.8 eV moved by a mean of 7% (37% at worst). Higher ones are usually too high: 11 moved by a mean of 12% (39% at worst), mostly downwards. The RPA, at r²SCAN's structures, differed from 113 full shells' barriers by a mean of 4%, and VASP's r²SCAN from 14 barriers by 1%. In cells four times as large, 9 barriers at charge +1 moved by a mean of 1.4%, and 3 other saddles weren't found again. Real films have rarer and deeper traps, and other defects, than a few small cells do.", "film_alone": {"atoms_in_a_cell": {"Si": 28, "B": 24, "N": 54, "C": 8, "H": 10}, "density_g_per_cm3": 2.4, "r²SCAN_permittivity_at_Γ_as_a_median_of_three_cells": {"static": 6.78, "optical": 3.76}, "gap_at_Γ_eV": {"r²SCAN": 2.57, "r²SCAN+rVV10": 2.55, "PBEsol": 2.1, "HSE06": 3.32, "DD-PBE0": 4.23}, "flaws_summed_over_these_cells": {"Si with 3 bonds": 1, "Si with 5 bonds": 1, "B with 2 bonds": 1, "N with 4 bonds": 4, "C with 3 bonds": 2, "N with 2 bonds": 1, "B with 4 bonds": 2}}, "definitions": "A cell's barrier is the highest top on the lowest chain of hops found that takes the guest from its lowest site to a site at least 10 Å away, and counts from the lowest site. The search, in r²SCAN, pulled the guest from the low sites in many directions, ran elastic bands between some of them, converged the saddles that mattered, and relaxed to both sides of each. The other methods were run only at the first site and r²SCAN's one or two highest tops, so they can miss their own highest. It's that atom's own barrier, with no field and no other defect. The charge is the whole cell's, and the barrier has no correction for its images. The film's strain energy is that of its atoms as they stand, with the guest taken away, over the untouched film. Its lasting change compares the last site with the first, each emptied and relaxed. Two of the film's atoms count as bonded up to 0.33 Å over their covalent radii's sum, unless both are Si, Ge, B or P and they share two or more N, O or C neighbours. A bond is listed as broken or made only if their distance also changes by over 0.5 Å, and a metal's contacts with metals, Si or Ge aren't listed.", "this_charge's_mean_energy_over_the_stablest_at_mid-gap_eV": {"r²SCAN": 0.0, "HSE06": 0.0}, "mean_barrier_eV": {"r²SCAN": 1.9, "r²SCAN+rVV10": 1.89, "PBEsol": 1.66, "HSE06": 1.88, "DD-PBE0": 1.87}, "methods_spread_percent_of_r²SCAN's": 13, "methods_agree_on_the_cells'_order": false, "rates": {"about": "log₁₀ of the rate a second of such a move, from each method's mean barrier, with an assumed prefactor of 10¹³ a second, no field, and the film and the charge unchanged. An error of 0.2 eV is 1.5 powers of ten at 400 °C.", "100 °C": {"r²SCAN": -12.7, "r²SCAN+rVV10": -12.5, "PBEsol": -9.4, "HSE06": -12.4, "DD-PBE0": -12.3, "r²SCAN's_slowest_and_fastest_cells": [-13.8, -11.7]}, "400 °C": {"r²SCAN": -1.2, "r²SCAN+rVV10": -1.2, "PBEsol": 0.6, "HSE06": -1.1, "DD-PBE0": -1.0, "r²SCAN's_slowest_and_fastest_cells": [-1.9, -0.7]}}, "by_cell": {"cell 1": {"search": "116 pulls and 3 bands met 21 sites and 7 converged saddles, in 4,456 force calls, of which the last 3,672 gained little or nothing.", "barrier_eV": {"r²SCAN": 1.87, "r²SCAN+rVV10": 1.89, "PBEsol": 1.78, "HSE06": 1.87, "DD-PBE0": 1.86}, "r²SCAN": {"lowest_site": {"film's_bonds_changed": {"made": {"B–N": 1}}, "neighbours_Å": "N 2.62", "guest's_Bader_charge_e": 0.71, "cell's_moment_μB": 0, "film's_strain_energy_eV": 0.13, "atoms_within_3.6_Å_of_the_guest_xyz": "N 2.22 1.36 -0.30; C 1.61 0.92 2.30; B 2.47 1.35 1.16; N 1.09 -2.08 2.02; H 0.16 -2.49 2.02; N -3.16 0.49 -0.65; H -2.17 1.89 1.63; Si 1.22 -0.68 3.09; N 0.51 2.98 -1.82; N -1.80 1.79 -2.55"}, "highest_top": {"distance_from_the_lowest_site_Å": 3.7, "film's_bonds_changed_since_then": "none", "neighbours_Å": "N 2.52, N 2.69", "guest's_Bader_charge_e": 0.71, "cell's_moment_μB": 0, "film's_strain_energy_eV": 0.77, "atoms_within_3.6_Å_of_the_guest_xyz": "N 1.49 1.49 1.37; H 1.96 0.17 -1.79; N -1.64 -1.61 -1.40; N -2.67 -0.22 0.71; N 2.60 -0.04 -1.02; Si -2.41 -1.82 0.11; Si 2.73 1.32 0.13; B -2.02 -0.55 -2.29; N -1.33 -2.78 1.00; N -0.90 2.97 1.15; H -1.50 2.41 1.75; B -3.33 0.59 -0.28; Si 0.67 2.95 1.80; Si 1.45 0.97 3.09; B -2.85 -0.10 2.17"}, "hops": [{"top_eV": 1.87, "neighbours_at_the_top_Å": "N 2.52, N 2.69", "next_site_eV": 0.68, "neighbours_there_Å": "N 2.67", "guest_moves_Å": 5.8, "film's_largest_move_Å": 1.1, "lesser_sites_passed": 1}, {"top_eV": 0.89, "neighbours_at_the_top_Å": "none (the nearest is N at 2.94)", "next_site_eV": 0.39, "neighbours_there_Å": "none (the nearest is N at 2.77)", "guest_moves_Å": 4.1, "film's_largest_move_Å": 0.8}, {"top_eV": 0.62, "neighbours_at_the_top_Å": "C 2.72, Si 3.15", "next_site_eV": 0.02, "neighbours_there_Å": "N 2.62", "guest_moves_Å": 4.4, "film's_largest_move_Å": 0.2}], "film's_bonds_changed_at_the_end": "none", "lasting_change_in_the_film_eV": 0.06}}, "cell 2": {"search": "132 pulls and 3 bands met 41 sites and 7 converged saddles, in 5,143 force calls, of which the last 3,792 gained little or nothing.", "barrier_eV": {"r²SCAN": 1.83, "r²SCAN+rVV10": 1.84, "PBEsol": 1.68, "HSE06": 1.82, "DD-PBE0": 1.82}, "r²SCAN": {"lowest_site": {"film's_bonds_changed": {"broken": {"Si–N": 1, "B–C": 1, "B–N": 1}, "made": {"B–N": 3}}, "neighbours_Å": "none (the nearest is N at 2.81)", "guest's_Bader_charge_e": 0.74, "cell's_moment_μB": 0, "film's_strain_energy_eV": -1.89, "atoms_within_3.6_Å_of_the_guest_xyz": "N -1.73 -1.00 -1.98; N -2.49 1.09 -1.00; N -0.32 0.47 3.00; N -0.50 2.81 -1.11; N 0.75 -0.15 -3.24; H 1.33 -2.98 -0.92; B -2.83 0.01 -1.90; H -1.32 0.39 3.18; N 0.24 3.06 1.71; Si -1.72 2.18 -2.17; Si 0.63 -0.98 3.37"}, "highest_top": {"distance_from_the_lowest_site_Å": 4.4, "film's_bonds_changed_since_then": "none", "neighbours_Å": "N 2.75", "guest's_Bader_charge_e": 0.71, "cell's_moment_μB": 0, "film's_strain_energy_eV": -1.08, "atoms_within_3.6_Å_of_the_guest_xyz": "H -0.46 1.71 1.69; H 0.24 -2.55 0.32; N -0.72 1.20 -2.36; N 0.20 1.37 2.40; N -1.00 -1.44 2.17; N 1.08 -1.11 -2.44; Si 1.05 0.61 -2.85; N 1.08 -2.97 -0.05; Si -0.66 -0.02 3.14; Si 1.91 -2.24 -1.33; H 3.31 -0.99 0.18"}, "hops": [{"top_eV": 1.83, "neighbours_at_the_top_Å": "N 2.75", "next_site_eV": 0.0, "neighbours_there_Å": "none (the nearest is N at 2.81)", "guest_moves_Å": 11.1, "film's_largest_move_Å": 0.0, "lesser_sites_passed": 3}], "film's_bonds_changed_at_the_end": "none", "lasting_change_in_the_film_eV": 0.0}}, "cell 3": {"search": "179 pulls and 4 bands met 24 sites and 3 converged saddles, in 4,904 force calls, of which the last 3,662 gained little or nothing.", "barrier_eV": {"r²SCAN": 1.98, "r²SCAN+rVV10": 1.95, "PBEsol": 1.51, "HSE06": 1.94, "DD-PBE0": 1.92}, "r²SCAN": {"lowest_site": {"film's_bonds_changed": {"broken": {"B–N": 1}}, "neighbours_Å": "N 2.49", "guest's_Bader_charge_e": 0.71, "cell's_moment_μB": 0, "film's_strain_energy_eV": 0.53, "atoms_within_3.6_Å_of_the_guest_xyz": "N -1.79 -1.32 1.11; N -1.80 2.09 0.38; B -1.16 -2.58 1.19; H 1.29 0.45 2.79; H -1.37 -2.81 -0.84; H 0.54 3.14 -0.77; N -1.03 -3.33 -0.04"}, "highest_top": {"distance_from_the_lowest_site_Å": 8.0, "film's_bonds_changed_since_then": {"made": {"B–N": 1}}, "neighbours_Å": "N 2.38, B 2.58, N 2.66, N 2.67", "guest's_Bader_charge_e": 0.71, "cell's_moment_μB": 0, "film's_strain_energy_eV": 1.25, "atoms_within_3.6_Å_of_the_guest_xyz": "H -1.64 0.35 1.68; N -1.84 1.12 1.03; B 2.11 -1.46 0.23; N -1.29 -2.12 -0.96; N 2.50 -0.44 -0.84; N 1.41 2.28 -0.80; H 0.73 2.23 -1.56; C 1.06 -2.69 0.07; B 0.03 -2.72 -1.18; B -2.93 0.55 0.09; N -2.59 -0.10 -1.51; B -2.04 -1.33 -1.93; Si 2.85 1.36 -1.03; Si -1.20 2.46 1.93; N 0.19 1.81 2.84; N -1.14 -2.76 1.70; N 2.84 -1.34 1.44; H -0.02 1.01 3.44"}, "hops": [{"top_eV": 0.67, "neighbours_at_the_top_Å": "none (the nearest is H at 2.39)", "next_site_eV": 0.22, "neighbours_there_Å": "none (the nearest is H at 2.67)", "guest_moves_Å": 3.5, "film's_largest_move_Å": 0.8, "lesser_sites_passed": 1}, {"top_eV": 1.98, "neighbours_at_the_top_Å": "N 2.38, B 2.58, N 2.66, N 2.67", "next_site_eV": 0.5, "neighbours_there_Å": "N 2.66", "guest_moves_Å": 8.1, "film's_largest_move_Å": 1.7, "lesser_sites_passed": 2}], "film's_bonds_changed_at_the_end": {"made": {"B–N": 1}}, "lasting_change_in_the_film_eV": -0.27}}}, "doubts": ["Some of these results are doubtful; see the notes after them."], "notes_on_the_results": {"doubts": ["At the lowest site in cell 1, the guest binds to or undoes a flaw of the cell's own (B with 2 bonds), which may hold some of the charge, and may be rarer in a real film.", "At the lowest site in cell 2, the guest binds to or undoes a flaw of the cell's own (N with 2 bonds), which may hold some of the charge, and may be rarer in a real film.", "At the lowest site in cell 3, the guest binds to or undoes a flaw of the cell's own (B with 4 bonds), which may hold some of the charge, and may be rarer in a real film."]}, "run_times": ["further relaxations at one charge, in r²SCAN at the searches' cutoff, in our DFT code, 3 runs (125 atoms): 50 to 69 s each on one H100.", "a stretch of the search for hops, in r²SCAN at the searches' cutoff, in our DFT code, 3 runs (125 atoms): 453 to 559 s each on one H100.", "single points in r²SCAN, with the search for lower states, in our DFT code, 9 runs (124 to 125 atoms): 73 to 275 s each on 8 vCPUs (AMD EPYC 9755).", "single points in r²SCAN, then r²SCAN+rVV10, then PBEsol, with the search for lower states, in our DFT code, 6 runs (125 atoms): 88 to 212 s each on 8 vCPUs (AMD EPYC 9755).", "single points in HSE06, then DD-PBE0, with the search for lower states, in our DFT code, 6 runs (125 atoms): 15 to 27 s each on one H100.", "relaxations of the film with the guest taken out, in r²SCAN at the searches' cutoff, in our DFT code, 3 runs (124 atoms): 163 to 287 s each on 4 vCPUs (AMD EPYC 9755)."]}